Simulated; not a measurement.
{"subject": "A step of wet etching: the Si–C bond of SiF₃–CH₂SiH₃, attacked in water by two HF, with 3 further water molecules", "context": "The cluster is a free molecule that stands for one site of SiC or SiCO, with no lattice to hold it. The etchant is met in concentrated HF. Clusters and etchants are crossed systematically, so this needn't be a workable etch, and one step's rate isn't a film's etch rate.", "cluster_smiles": "F[Si:1](F)(F)[CH2:2][SiH3]", "etchant_smiles": "[FH:3].F", "numbered_atoms": "1 is the centre, 2 leaves it, and 3 or an atom like it attacks. Protons on N, O, S and halogens are free to move, so the names are of the starting forms.", "total_charge": 0, "method": {"search": "A learned potential (OrbMol-v2), with a correction for the solvent that we fitted to DFT, searched at random for the complexes, intermediates and saddles, with protons passing directly or by way of the other molecules. It kept only paths on which the named etchant breaks the named bond, though a water may bind the centre too, and which leave the cluster's other bonds whole. So an attack by another of the molecules, on another bond or on a capping group may be faster. Most of that search ran on a quicker network that we taught to copy the potential, which then refined the lowest. All structures are closed shells, so no path by way of radicals, or of the solid's own electrons and holes, was searched.", "structures_and_vibrations": "B3LYP-D4 in PySCF, in a C-PCM continuum of water with SMD's radii (but at least 2 Å for metals), then converged the lowest candidates, followed each saddle downhill to both its ends by relaxations in short steps, and gave the vibrations, by differences of its forces. Its basis is def2-SVP on H to F, and def2-TZVP on heavier atoms without the main groups' f functions, with diffuse functions on N, chalcogens and halogens. Every structure, vibration and energy here is from DFT or beyond. ", "energies": "Final energies are single points by PySCF, in the def2-TZVPD basis with density fitting, in SMD's continuum of water at 25 °C, with SMD18's radii for Br and I and at least 2 Å for each metal. Elements past Kr have def2's scalar-relativistic core potentials, and there is no other relativity, no spin–orbit coupling and no counterpoise correction. The second continuum is C-PCM, with 1.2 times the van der Waals radii (1.32 Å for H, and at least 2.4 Å for metals) and no surface tensions. The values in a vacuum are on the same structures. There most ions with two or more negative charges don't bind their last electrons, which only the basis holds in. CCSD(T) is a composite estimate of its basis limit in a vacuum, with ωB97M-V's solvation energy added: Hartree–Fock in quadruple zeta, MP2's correlation extrapolated from triple and quadruple zeta (both by PySCF), and Psi4's DLPNO-CCSD(T) less its local MP2 in triple zeta, with its normal cut-offs, but for a tight one on pairs and looser ones on triples. The bases are jun-cc-pV(n+d)Z for H, B to F and Al to Cl, cc-pwCVnZ for the d block, and aug-cc-pwCVnZ less its highest diffuse shell for the heavier p block, with core potentials from Cu on. The d block's outer cores and the heavier p block's d shells are correlated, and other cores are frozen. On 14 small reactions of ours, the local approximation was 0.014 eV (0.6% of their mean size) from canonical CCSD(T) on average, and at most 0.04 eV (3%), and bound every complex a little too weakly.", "charges_and_bond_orders": "Charges, Wiberg's bond orders (both in intrinsic atomic orbitals) and frontier levels are ωB97M-V's in SMD. Atoms are numbered by their lines in that point's own structure, and angles are in degrees.", "free_energies": "A free energy adds to each method's energy the zero-point and thermal terms of a rigid rotor and harmonic oscillator, with Grimme's free-rotor entropy for soft modes, at 1 mol/L. Each state is the lowest arrangement that was found for it, with no symmetry number or entropy of conformers, so values are for one bond. Changes of conformer and of hydrogen bonds, the moves of protons away from an intermediate's centre or within the reactants' and products' complexes, and a metal's uptake of water are all taken to be fast.", "barriers_and_rates": "The barrier is the largest rise in free energy along the path, from the separate reactants, their complex, or any intermediate that is reached before that rise's top. B3LYP-D4, with estimated thermal terms, judges which minima off the path are so reached. But where such a minimum seemed deep enough to raise the barrier, and its way in lay within about 30 kJ/mol of that top, ωB97M-V at 25 °C settles it for all methods. Every method's barrier is along the path that is lowest by ωB97M-V, which needn't be its own lowest. Rates are Eyring's, with no tunnelling or recrossing. The continuum is that of pure water at 25 °C at every temperature, which is a rough stand-in for a hot or concentrated bath, and its own entropy is counted in the energy. Bringing molecules together costs a gas's entropy here, so a barrier from the separate reactants probably grows too fast with temperature, by roughly 15 kJ/mol in 100 K, and these rates give no reliable activation energy."}, "known_errors": "These calculations missed their check against measurements, in every method. On 31 measured rates of molecules in water, ωB97M-V's barriers are 13 kJ/mol (17%) off on average, which is over a hundredfold in rate. It orders 49 of 53 clearly different pairs of molecules' rates rightly, but its differences are about as far off as the measured ones are large. Against 19 etch rates of Si, Ge and their compounds, each taken as one site's barrier, it's 27 kJ/mol (30%) off, and orders only 16 of 21 clear pairs rightly, so it doesn't predict selectivities. Its 22 activation energies are 30 kJ/mol (51%) too low on average. No molecule tested an oxidation, fluoride's attack on Si, or any bond of Si or Ge but Si–O, and nothing tested HfO₂, ZrO₂, a low-k film or any III–V compound but AlN. In our own tests, three new searches in place of the one, with an earlier and less thorough way of following them up, moved 102 barriers by 4 kJ/mol (6%) on average, 13 of them by over 10, and by at most 26. Converging and vibrating the structures again in a triple-zeta basis on every atom moved 21 smaller cases' barriers by 1.2 kJ/mol (1.4%) on average, and by at most 4. The forces leave out the grid's response. Adding it, on a finer grid, moved 34 structures' free energies by 0.3 kJ/mol on average (0.4% of a typical barrier), and by at most 3.", "separate_reactants": {"about": "The zero of every level is the cluster alone at 1 mol/L, and the etchant together with its waters at 1 mol/L, each in the continuum. That leaves out the coming together of HF and HF from a dilute bath, whose free energy is +4 kJ/mol by ωB97M-V at 1 mol/L, from three waters round each.", "cluster": {"centre": "Si2", "centre's_charge": 2.04, "centre's_neighbours": [{"atoms": "Si2–C5", "group": "CH₂(Si), which leaves", "length_ang": 1.812, "bond_order": 0.83, "charge": -1.17}, {"atoms": "Si2–F1", "group": "F", "length_ang": 1.598, "bond_order": 0.65, "charge": -0.57, "hydrogen_bonds_accepted": 0, "angle_from_the_leaving_atom": 113}, {"atoms": "Si2–F3", "group": "F", "length_ang": 1.598, "bond_order": 0.65, "charge": -0.57, "hydrogen_bonds_accepted": 0, "angle_from_the_leaving_atom": 113}, {"atoms": "Si2–F4", "group": "F", "length_ang": 1.598, "bond_order": 0.66, "charge": -0.57, "hydrogen_bonds_accepted": 0, "angle_from_the_leaving_atom": 114}], "highest_filled_eV": -11.621, "lowest_empty_eV": 0.844}, "etchant_with_its_waters": {"molecules": "2 HF + 3 H₂O", "highest_filled_eV": -11.835}}, "mechanism": "associative: the centre takes a new group, and the bond breaks afterwards", "lowest_path_found": [{"point": "the reactants' complex", "molecules": "Si₂CH₅F₃ + 2 HF + 3 H₂O", "free_energy_at_25_C_kJ_per_mol": {"ωB97M-V": 28.3, "PBE0-D3(BJ)": 29.1, "r²SCAN-D4": 25.9, "LC-ωPBE-D3(BJ)": 28.7, "CCSD(T)": 32.5, "ωB97M-V in C-PCM": 37.4}, "energy_without_thermal_terms_by_ωB97M-V_kJ_per_mol": -24.0, "centre": "Si2", "centre's_charge": 2.02, "centre's_neighbours": [{"atoms": "Si2–C5", "group": "CH₂(Si), which leaves", "length_ang": 1.812, "bond_order": 0.83, "charge": -1.16}, {"atoms": "Si2–F1", "group": "F", "length_ang": 1.598, "bond_order": 0.65, "charge": -0.57, "hydrogen_bonds_accepted": 0, "angle_from_the_leaving_atom": 114}, {"atoms": "Si2–F3", "group": "F", "length_ang": 1.596, "bond_order": 0.66, "charge": -0.57, "hydrogen_bonds_accepted": 0, "angle_from_the_leaving_atom": 115}, {"atoms": "Si2–F4", "group": "F", "length_ang": 1.602, "bond_order": 0.65, "charge": -0.57, "hydrogen_bonds_accepted": 0, "angle_from_the_leaving_atom": 112}], "imaginary_modes_counted_as_real_per_cm": ["12i"]}, {"point": "saddle 1", "what": "Between the two ends of its descents, Si2–F7 forms and H17 moves from F7 to O11.", "unstable_mode_per_cm": "138i", "that_mode_mostly_changes": ["Si2–F7"], "free_energy_at_25_C_kJ_per_mol": {"ωB97M-V": 42.6, "PBE0-D3(BJ)": 45.5, "r²SCAN-D4": 37.0, "LC-ωPBE-D3(BJ)": 45.4, "CCSD(T)": 53.3, "ωB97M-V in C-PCM": 53.7}, "energy_without_thermal_terms_by_ωB97M-V_kJ_per_mol": -15.1, "centre": "Si2", "centre's_charge": 1.98, "centre's_neighbours": [{"atoms": "Si2–C5", "group": "CH₂(Si), which leaves", "length_ang": 1.83, "bond_order": 0.82, "charge": -1.14}, {"atoms": "Si2–F1", "group": "F", "length_ang": 1.608, "bond_order": 0.64, "charge": -0.58, "hydrogen_bonds_accepted": 0, "angle_from_the_leaving_atom": 120}, {"atoms": "Si2–F3", "group": "F", "length_ang": 1.604, "bond_order": 0.65, "charge": -0.57, "hydrogen_bonds_accepted": 0, "angle_from_the_leaving_atom": 120}, {"atoms": "Si2–F4", "group": "F", "length_ang": 1.632, "bond_order": 0.6, "charge": -0.6, "hydrogen_bonds_accepted": 0, "angle_from_the_leaving_atom": 104}, {"atoms": "Si2–F7", "group": "F", "length_ang": 2.338, "bond_order": 0.16, "charge": -0.6, "hydrogen_bonds_accepted": 2, "angle_from_the_leaving_atom": 83}], "other_changing_bonds": [{"atoms": "F7–H17", "length_ang": 1.309, "bond_order": 0.27}, {"atoms": "O11–H17", "length_ang": 1.082, "bond_order": 0.56}], "other_imaginary_modes_counted_as_real_per_cm": ["5i"]}, {"point": "intermediate 1", "what": "an adduct", "molecules": "Si₂CH₅F₄⁻ + HF + H₃O⁺ + 2 H₂O", "free_energy_at_25_C_kJ_per_mol": {"ωB97M-V": 29.1, "PBE0-D3(BJ)": 34.5, "r²SCAN-D4": 23.8, "LC-ωPBE-D3(BJ)": 33.8, "CCSD(T)": 38.9, "ωB97M-V in C-PCM": 45.4}, "energy_without_thermal_terms_by_ωB97M-V_kJ_per_mol": -36.1, "centre": "Si2", "centre's_charge": 1.94, "centre's_neighbours": [{"atoms": "Si2–C5", "group": "CH₂(Si), which leaves", "length_ang": 1.853, "bond_order": 0.78, "charge": -1.13}, {"atoms": "Si2–F1", "group": "F", "length_ang": 1.638, "bond_order": 0.61, "charge": -0.59, "hydrogen_bonds_accepted": 0, "angle_from_the_leaving_atom": 124}, {"atoms": "Si2–F3", "group": "F", "length_ang": 1.735, "bond_order": 0.47, "charge": -0.61, "hydrogen_bonds_accepted": 1, "angle_from_the_leaving_atom": 94}, {"atoms": "Si2–F4", "group": "F", "length_ang": 1.728, "bond_order": 0.48, "charge": -0.62, "hydrogen_bonds_accepted": 1, "angle_from_the_leaving_atom": 94}, {"atoms": "Si2–F8", "group": "F", "length_ang": 1.663, "bond_order": 0.57, "charge": -0.58, "hydrogen_bonds_accepted": 1, "angle_from_the_leaving_atom": 121}]}, {"point": "saddle 2", "what": "Between the two ends of its descents, Si2–F8 forms, Si2–C5 breaks and H24 moves from F8 to C5.", "unstable_mode_per_cm": "863i", "that_mode_mostly_changes": ["F8–H24", "C5–H24"], "free_energy_at_25_C_kJ_per_mol": {"ωB97M-V": 139.9, "PBE0-D3(BJ)": 140.7, "r²SCAN-D4": 123.5, "LC-ωPBE-D3(BJ)": 142.7, "CCSD(T)": 153.0, "ωB97M-V in C-PCM": 155.1}, "energy_without_thermal_terms_by_ωB97M-V_kJ_per_mol": 77.7, "centre": "Si2", "centre's_charge": 2.03, "centre's_neighbours": [{"atoms": "Si2–C5", "group": "CH₃(Si), which leaves", "length_ang": 1.981, "bond_order": 0.51, "charge": -1.1}, {"atoms": "Si2–F1", "group": "F", "length_ang": 1.667, "bond_order": 0.55, "charge": -0.63, "hydrogen_bonds_accepted": 0, "angle_from_the_leaving_atom": 89}, {"atoms": "Si2–F3", "group": "F", "length_ang": 1.692, "bond_order": 0.51, "charge": -0.61, "hydrogen_bonds_accepted": 1, "angle_from_the_leaving_atom": 88}, {"atoms": "Si2–F4", "group": "F", "length_ang": 1.648, "bond_order": 0.59, "charge": -0.57, "hydrogen_bonds_accepted": 1, "angle_from_the_leaving_atom": 139}, {"atoms": "Si2–F7", "group": "F", "length_ang": 1.622, "bond_order": 0.62, "charge": -0.59, "hydrogen_bonds_accepted": 0, "angle_from_the_leaving_atom": 110}, {"atoms": "Si2–F8", "group": "F", "length_ang": 2.869, "bond_order": 0.04, "charge": -0.61, "hydrogen_bonds_accepted": 2, "angle_from_the_leaving_atom": 61}], "other_changing_bonds": [{"atoms": "C5–H24", "length_ang": 1.313, "bond_order": 0.47}, {"atoms": "F8–H24", "length_ang": 1.259, "bond_order": 0.29}]}, {"point": "the products' complex", "molecules": "SiF₅⁻ + SiCH₆ + H₃O⁺ + 2 H₂O", "free_energy_at_25_C_kJ_per_mol": {"ωB97M-V": -84.7, "PBE0-D3(BJ)": -71.3, "r²SCAN-D4": -89.3, "LC-ωPBE-D3(BJ)": -75.4, "CCSD(T)": -81.8, "ωB97M-V in C-PCM": -68.8}, "energy_without_thermal_terms_by_ωB97M-V_kJ_per_mol": -144.7, "centre": "Si2", "centre's_charge": 2.1, "centre's_neighbours": [{"atoms": "Si2–C5", "group": "CH₃(Si), which leaves", "length_ang": 4.178, "bond_order": 0, "charge": -0.88}, {"atoms": "Si2–F1", "group": "F", "length_ang": 1.625, "bond_order": 0.61, "charge": -0.6, "hydrogen_bonds_accepted": 0}, {"atoms": "Si2–F3", "group": "F", "length_ang": 1.625, "bond_order": 0.61, "charge": -0.6, "hydrogen_bonds_accepted": 0}, {"atoms": "Si2–F4", "group": "F", "length_ang": 1.666, "bond_order": 0.56, "charge": -0.63, "hydrogen_bonds_accepted": 0}, {"atoms": "Si2–F7", "group": "F", "length_ang": 1.64, "bond_order": 0.58, "charge": -0.57, "hydrogen_bonds_accepted": 1}, {"atoms": "Si2–F8", "group": "F", "length_ang": 1.697, "bond_order": 0.51, "charge": -0.61, "hydrogen_bonds_accepted": 1}]}], "barrier": {"at_25_C_kJ_per_mol": {"ωB97M-V": 139.9, "PBE0-D3(BJ)": 140.7, "r²SCAN-D4": 123.5, "LC-ωPBE-D3(BJ)": 142.7, "CCSD(T)": 153.0, "ωB97M-V in C-PCM": 155.1}, "range_over_the_methods_kJ_per_mol": 31.6, "that_range_as_percent_of_ωB97M-V's_barrier": 23, "by_ωB97M-V_it_runs": "from the separate reactants to saddle 2", "its_parts_by_ωB97M-V_kJ_per_mol": {"energy_in_a_vacuum": 109.2, "the_continuum": -31.5, "zero_point_energy": 5.0, "thermal_enthalpy": -1.1, "minus_T_times_entropy": 58.3}, "the_same_rise_by_the_structures'_B3LYP-D4_kJ_per_mol": 155.2}, "rates": [{"celsius": 25, "barrier_by_ωB97M-V_kJ_per_mol": 139.9, "log10_of_the_rate_per_second_with_1_mol_per_L_of_etchant_with_its_parts_together": {"ωB97M-V": -11.7, "PBE0-D3(BJ)": -11.9, "r²SCAN-D4": -8.8, "LC-ωPBE-D3(BJ)": -12.2, "CCSD(T)": -14.0, "ωB97M-V in C-PCM": -14.4}}, {"celsius": 80, "barrier_by_ωB97M-V_kJ_per_mol": 150.7, "log10_of_the_rate_per_second_with_1_mol_per_L_of_etchant_with_its_parts_together": {"ωB97M-V": -9.4, "PBE0-D3(BJ)": -9.6, "r²SCAN-D4": -7.0, "LC-ωPBE-D3(BJ)": -9.9, "CCSD(T)": -11.4, "ωB97M-V in C-PCM": -11.7}}], "net_reaction": {"about": "That bond's reaction with the neutral reagent, between separate molecules in the continuum with no explicit water, each at 1 mol/L but for water, which is pure. Against eight measured equilibria, ωB97M-V's net reactions are 28 kJ/mol (109%) too favourable for the four in which HF replaces a borate's OH, and 6 (47%) off on average for the rest. Against the NBS tables (Wagman et al., J. Phys. Chem. Ref. Data 11, Suppl. 2, 1982), ωB97M-V in SMD hydrates a lone HF 14 kJ/mol (43%) too weakly, and a water 4 kJ/mol (16%) too strongly, which by itself makes the side with HF too high.", "smiles": "F + F[Si](F)(F)C[SiH3] >> C[SiH3] + F[Si](F)(F)F", "free_energy_at_25_C_kJ_per_mol": {"ωB97M-V": -93.4, "PBE0-D3(BJ)": -87.0, "r²SCAN-D4": -101.4, "LC-ωPBE-D3(BJ)": -84.6, "CCSD(T)": -98.6, "ωB97M-V in C-PCM": -98.2}, "energy_without_thermal_terms_by_ωB97M-V_kJ_per_mol": -89.0}, "other_saddles_or_held_points": {"about": "These are the structures' own B3LYP-D4 energies, with no thermal terms, above the reactants' complex. None is on the paths above.", "list": [{"between": ["intermediate 1", "an adduct"], "is_a_saddle": true, "energy_kJ_per_mol": 31.3, "changing_bonds_ang": ["Si–F 2.11", "F–H 1.11", "O–H 1.24"]}, {"between": ["an adduct", "an adduct"], "is_a_saddle": true, "energy_kJ_per_mol": 46.6, "changing_bonds_ang": ["Si–F 2.47"]}, {"between": ["the reactants' complex", "an adduct"], "is_a_saddle": true, "energy_kJ_per_mol": 52.2, "changing_bonds_ang": ["Si–F 2.26", "Si–O 2.02", "F–H 1.07", "F–H 1.03", "O–H 1.38", "O–H 1.30"]}, {"between": ["the products' complex", "an adduct"], "is_a_saddle": true, "energy_kJ_per_mol": 128.7, "changing_bonds_ang": ["Si–C 2.16", "C–H 1.43", "O–H 1.20"]}, {"between": ["the products' complex", "an adduct"], "is_a_saddle": true, "energy_kJ_per_mol": 139.4, "changing_bonds_ang": ["Si–C 2.05", "C–H 1.41", "F–H 1.04", "O–H 1.35", "O–H 1.23"]}]}, "starts_in_the_search": 8045, "series": ["Si–CH₂SiH₃, with OH or F on the centre, in which what changes is the number of F groups on the centre", "SiF₃ bound to a bridging C, in which what changes is the group that leaves", "SiF–CH₂SiH₃, with F or CH₂SiH₃ on the centre, in which what changes is the number of CH₂SiH₃ groups on the centre", "SiF₃ bound to SiH₃ through a bridge, in which what changes is the bridge", "SiF₃–CH₂SiH₃ with each etchant"], "structures_ang": {"the separate cluster": ["F 0.192 -0.428 2.384", "Si 0.651 -1.024 0.973", "F -0.305 -2.278 0.713", "F 2.100 -1.648 1.229", "C 0.609 0.200 -0.362", "Si -1.062 0.958 -0.806", "H 1.299 1.018 -0.084", "H 1.024 -0.279 -1.268", "H -1.998 -0.102 -1.254", "H -1.639 1.645 0.375", "H -0.871 1.939 -1.900"], "the reactants' complex": ["F 0.353 2.781 -0.992", "Si 1.554 1.970 -0.320", "F 1.699 2.538 1.165", "F 2.866 2.487 -1.079", "C 1.375 0.170 -0.426", "Si 1.177 -0.581 -2.145", "F -1.292 1.589 1.387", "F -0.187 -2.364 1.771", "O 0.021 -0.214 2.862", "O -1.898 -2.026 -0.352", "O -2.304 0.593 -0.531", "H 0.502 -0.126 0.177", "H 2.265 -0.279 0.049", "H 1.055 -2.052 -2.021", "H -0.043 -0.041 -2.795", "H 2.355 -0.255 -2.987", "H -1.893 0.932 -1.343", "H -0.105 -1.461 2.240", "H -0.476 0.469 2.349", "H -0.383 -0.228 3.745", "H -1.540 -2.465 -1.138", "H -1.247 -2.200 0.362", "H -2.126 -0.394 -0.519", "H -1.730 1.157 0.539"], "saddle 1": ["F -0.042 2.516 -1.309", "Si 1.190 2.313 -0.296", "F 1.022 3.223 1.014", "F 2.285 3.225 -1.091", "C 2.000 0.676 -0.172", "Si 1.576 -0.580 -1.510", "F -0.558 1.215 0.804", "F -0.680 -2.682 1.574", "O -0.069 -0.594 2.580", "O -2.371 -2.098 -0.453", "O -2.394 0.439 -0.515", "H 1.779 0.215 0.801", "H 3.089 0.850 -0.223", "H 2.377 -1.810 -1.295", "H 0.138 -0.934 -1.480", "H 1.899 -0.030 -2.851", "H -1.556 0.802 0.066", "H -0.423 -1.783 2.021", "H -0.266 0.143 1.933", "H -0.606 -0.414 3.368", "H -1.998 -2.460 -1.272", "H -1.746 -2.369 0.259", "H -2.272 0.736 -1.434", "H -2.376 -0.601 -0.519"], "intermediate 1": ["F 0.234 1.325 -1.243", "Si -0.670 0.629 -0.068", "F -1.353 -0.410 -1.278", "F 0.212 1.549 1.099", "C -2.319 1.272 0.479", "Si -3.128 0.267 1.841", "F 2.549 -1.238 -2.294", "F -0.021 -0.738 0.620", "O 2.920 1.298 0.966", "O 2.665 -1.073 0.254", "O 0.302 -1.664 -2.951", "H -3.019 1.284 -0.372", "H -2.214 2.302 0.857", "H -2.274 0.237 3.057", "H -3.356 -1.134 1.403", "H -4.441 0.856 2.212", "H 1.725 -1.228 0.503", "H 2.685 -1.122 -0.754", "H 1.975 1.534 1.111", "H 2.857 -0.066 0.555", "H 0.111 -2.616 -2.911", "H 3.355 1.395 1.829", "H -0.341 -1.229 -2.338", "H 1.545 -1.432 -2.578"], "saddle 2": ["F 2.089 -1.849 -1.475", "Si 0.502 -1.600 -1.032", "F -1.031 -1.210 -0.429", "F 0.819 -2.333 0.410", "C 0.584 0.210 -1.831", "Si 0.583 2.136 -1.757", "F -0.095 -2.657 -2.106", "F 1.525 0.577 0.533", "O -0.175 0.665 2.366", "O -0.167 -1.826 2.998", "O -2.277 0.860 0.909", "H -0.451 0.145 -2.206", "H 1.308 0.044 -2.642", "H -0.364 2.589 -0.717", "H 0.127 2.576 -3.095", "H 1.950 2.630 -1.497", "H -2.290 1.688 0.402", "H -0.211 -0.307 2.693", "H -1.047 0.818 1.844", "H 0.556 0.675 1.653", "H 0.083 -2.198 2.130", "H -1.048 -2.188 3.189", "H -1.998 0.174 0.270", "H 1.029 0.382 -0.608"], "the products' complex": ["F 0.045 2.310 -1.530", "Si 0.729 2.611 -0.087", "F 0.702 4.110 0.540", "F 2.200 2.909 -0.812", "C 0.121 -1.287 -1.463", "Si 1.982 -1.414 -1.350", "F 1.395 1.382 0.771", "F -0.755 2.287 0.668", "O -1.958 -1.381 1.460", "O -2.714 0.530 0.032", "O 0.359 -0.772 2.248", "H -0.191 -1.047 -2.492", "H -0.350 -2.239 -1.171", "H 2.413 -1.721 0.040", "H 2.493 -2.500 -2.231", "H 2.638 -0.147 -1.767", "H -2.542 -1.442 2.238", "H -2.660 0.293 -0.908", "H -0.995 -1.142 1.793", "H 0.680 0.008 1.754", "H 0.995 -1.477 2.044", "H -2.027 1.219 0.169", "H -2.302 -0.590 0.849", "H -0.257 -0.500 -0.795"]}, "run_times": ["search by a learned potential (OrbMol-v2) plus a model of solvation (24 atoms): 551 s on 32 vCPUs (AMD EPYC).", "convergence of saddles, with the descents to their ends, by B3LYP-D4 in C-PCM water, in PySCF, 6 runs (24 atoms): 542 to 1,046 s each on 8 vCPUs (AMD EPYC, Intel Xeon).", "relaxation of the lowest candidates by B3LYP-D4 in C-PCM water, in PySCF, 3 runs (24 atoms): 460 to 534 s each on 8 vCPUs (AMD EPYC).", "vibrations by B3LYP-D4 in C-PCM water, in PySCF, 5 runs (24 atoms): 565 to 980 s each on 16 vCPUs (AMD EPYC, Intel Xeon).", "def2-TZVPD single points in PySCF, in four functionals in SMD water, and in ωB97M-V also in C-PCM and a vacuum, 12 runs (2 to 24 atoms): 11 to 973 s each on 4 vCPUs (AMD EPYC, Intel Xeon).", "search by a learned potential (OrbMol-v2) plus a model of solvation, 2 runs (11 to 13 atoms): 21 to 159 s each on 16 vCPUs (AMD EPYC).", "relaxation of the lowest candidates by B3LYP-D4 in C-PCM water, in PySCF, 5 runs (2 to 13 atoms): 12 to 132 s each on 4 vCPUs (AMD EPYC, Intel Xeon).", "vibrations by B3LYP-D4 in C-PCM water, in PySCF, 5 runs (2 to 13 atoms): 7 to 190 s each on 4 vCPUs (AMD EPYC, Intel Xeon).", "search by a learned potential (OrbMol-v2) plus a model of solvation, 3 runs (2 to 8 atoms): 11 to 22 s each on 4 vCPUs (AMD EPYC, Intel Xeon)."]}